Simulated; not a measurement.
{"formula": "LaIr3AuB", "space_group": "P6/mmm", "property": "plasma frequency and Fermi velocity", "method": {"name": "r²SCAN", "program": "The DFT code and BoltzTraP2 26.3.1", "known_error": "In our tests on 28 metals, its plasma frequencies missed the measured ones by 13% in the median and were mostly too high, most of all in the magnets Fe and FeSn, at 1.7 and 2.6 times the measured."}, "notes": ["BoltzTraP2 interpolated the bands from 3744 irreducible k-points. The sums over the Fermi surface are at 300 K, without spin–orbit coupling. The plasma frequency is Drude's, unscreened. All electrons are taken to have one mean free path λ, which isn't calculated. Correlations that make electrons heavier are left out."], "values": {"plasma_frequency_eV": 4.25, "rms_fermi_velocity_1e5_m_per_s": 4.31, "resistivity_times_mean_free_path_1e-16_ohm_m2": 13.2, "lowest_plasma_frequency_eV": 3.49, "highest_plasma_frequency_eV": 5.47, "resistivity_times_mean_free_path_along_best_axis_1e-16_ohm_m2": 8.72, "resistivity_times_mean_free_path_along_worst_axis_1e-16_ohm_m2": 17.8}, "structure": {"cell": {"a": 5.516, "c": 7.511}, "sites": [["La", "1a", 0, 0, 0], ["La", "1b", 0, 0, 0.5], ["Ir", "6i", 0.5, 0, 0.3039], ["Au", "2c", "1/3", "2/3", 0], ["B", "2d", "1/3", "2/3", 0.5]], "relaxed_in": "r²SCAN", "starting_structure": "a calculated one, made by putting other elements into a structure from the Materials Project or the Crystallography Open Database and relaxing it with the learned potential PET-OMat"}, "ground_state": {"method": "r²SCAN", "program": "dft", "energy_above_hull_meV_per_atom": 21, "magnetic_order": "none"}, "notes_on_the_results": {"notes": ["The plasma frequency is 3.49 eV in the ab plane and 5.47 along c, with a root mean square of 4.25. On their own k-mesh, these sums have 0.61 states per eV and atom at the Fermi level.", "The resistivity times λ is 17.8 × 10⁻¹⁶ Ω m² in the ab plane and 8.72 along c, with a harmonic mean of 13.2."]}, "run_times": {"this_property": ["r²SCAN single point with band energies (12 atoms, 294 k-points, bands at 48 k-points): 20 s on 4 vCPUs (AMD EPYC).", "r²SCAN single point with band energies, 14 runs (12 atoms, 294 k-points): from 9 s (bands at 95 k-points) to 33 s (bands at 936 k-points) on 16 vCPUs (AMD EPYC), summing to 5.6 min.", "BoltzTraP2, band interpolation and Boltzmann transport, 5 runs (12 atoms, 9 bands): from 5 s (48 irreducible k-points) to 27 s (1,404 irreducible k-points) on 4 vCPUs (AMD EPYC), summing to 58 s.", "BoltzTraP2, band interpolation and Boltzmann transport (12 atoms, 9 bands, 3,744 irreducible k-points): 2.0 min on 32 vCPUs (AMD EPYC).", "Together these used 2.6 vCPU-hours."]}}